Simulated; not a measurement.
{"material": "amorphous Ti₀.₇Mg₀.₃O₁.₀₃N₀.₄₄ on GaN", "family": "amorphous insulators on GaN and silicon carbide", "design": {"channel": "GaN", "host": "Ti", "guest": "Mg", "share": 0.3, "nitrogen": 0.3}, "what": "one cell of amorphous Ti₀.₇Mg₀.₃O₁.₀₃N₀.₄₄", "formula": "Mg14Ti32N20O48", "method": "Quenched from the melt with the learned potential PET-MAD, which also gave the vibrations, and relaxed with its cell in r²SCAN (our DFT code). The gap with vibrations is from one snapshot, so its difference from the gap at rest is noisy. A gap is at Γ. It passes over one filled level for every 20 anions, and up to as many empty ones that are spread over fewer than ten atoms. The optical permittivity is from r²SCAN in VASP.", "check_against_measurements": {"summary": "Barriers for holes were compared with 18 photoemission values from three groups, mostly of simple oxides on GaN. A change of insulator within one group's values was 0.63 eV off, against 1.03 eV for predicting no change, but among the metal oxides alone it was hardly better than predicting no change. Barriers for electrons failed the same check (1.6 eV off, no better than no change), and oxynitrides, the interface's own dipole and the other properties are unchecked.", "properties": {"barrier for holes": {"bar": "missed, with an error in a change of 0.63 eV, where 0.5 was allowed and predicting no change gives 1.03", "least_change_taken_as_resolved": "0.65 eV"}}, "failed": {"barrier for electrons": "an error in a change of 1.63 eV, against a bar of 0.50 and 1.60 for predicting no change"}}, "known_limit": "Against 12 measured cases on GaN and SiC, ten of this method's conduction edges were within about 0.8 eV, as often high as low. MgO's was about 3 eV too low, and that of an oxide of Al and Ti 1.5 eV too high. So a change in the barrier for electrons between insulators was no better than predicting none.", "caveats": ["By our own rule, a cell is partly crystallised if its cations' strongest Bragg peak is over half a perfect crystal's. Glassy ones have 0.15 to 0.4 of it, and some lie between.", "The hybrid's gaps of these glasses can miss those of real films by about 2 eV either way. Silica's is 9.9 eV against a measured 8.9 (Afanas'ev and Stesmans, 2000), and MgO's barriers on GaN are 2.3 eV for holes and 0.1 for electrons, against a measured 1.2 and 2.8 (Supardan and colleagues, 2019)."], "quench_ps": 13.8, "partly_crystallised": false, "gap_ev": {"r2scan": 2.485, "hse06": 3.45, "dielectric_dependent_pbe0": 3.702, "dielectric_dependent_pbe0_with_vibrations": 3.61}, "cations": {"Mg": {"anions_around": 5.143, "median_bond_angstrom": 2.08}, "Ti": {"anions_around": 5.531, "median_bond_angstrom": 1.965}}, "largest_force_left_ev_angstrom": 0.044, "structure_from_learned_potential": {"lattice_angstrom": [[11.111, 0.0, 0.0], [0.0, 11.111, 0.0], [0.0, 0.0, 11.111]], "sites_fractional": [["Ti", 0.4511, 0.2491, 0.605], ["Mg", 0.7078, 0.5801, 0.7112], ["Mg", 0.8645, 0.9715, 0.1897], ["Mg", 0.4957, 0.7862, 0.7135], ["Ti", 0.5596, 0.9913, 0.8675], ["O", 0.869, 0.5823, 0.1552], ["O", 0.8443, 0.6675, 0.6271], ["N", 0.514, 0.9769, 0.4646], ["Ti", 0.2535, 0.8311, 0.2145], ["Ti", 0.8837, 0.7088, 0.4622], ["O", 0.4653, 0.5575, 0.1958], ["N", 0.4099, 0.3277, 0.8986], ["Ti", 0.2192, 0.3999, 0.7072], ["O", 0.1651, 0.9929, 0.7191], ["O", 0.4201, 0.5918, 0.9584], ["O", 0.215, 0.6912, 0.3002], ["O", 0.1788, 0.5362, 0.6144], ["O", 0.6123, 0.7384, 0.2849], ["O", 0.7548, 0.0537, 0.5304], ["Mg", 0.4992, 0.7051, 0.0818], ["O", 0.5087, 0.7351, 0.5402], ["Ti", 0.7196, 0.768, 0.9453], ["Mg", 0.7669, 0.5054, 0.0026], ["Mg", 0.6016, 0.5562, 0.3549], ["O", 0.6948, 0.4249, 0.2453], ["O", 0.8545, 0.6452, 0.9088], ["Ti", 0.1272, 0.051, 0.0542], ["N", 0.0722, 0.9356, 0.9377], ["O", 0.8063, 0.8349, 0.0836], ["Mg", 0.2735, 0.3549, 0.0219], ["O", 0.9547, 0.3715, 0.1725], ["Ti", 0.1173, 0.9267, 0.5725], ["Ti", 0.5332, 0.4017, 0.1683], ["O", 0.2594, 0.1397, 0.2775], ["O", 0.6565, 0.7393, 0.7797], ["N", 0.9822, 0.1665, 0.8338], ["N", 0.0032, 0.5929, 0.4775], ["Ti", 0.1103, 0.1081, 0.3766], ["N", 0.0526, 0.3388, 0.6604], ["Ti", 0.8437, 0.4556, 0.285], ["O", 0.639, 0.3742, 0.0334], ["Ti", 0.9693, 0.2562, 0.0315], ["N", 0.0484, 0.1059, 0.5504], ["Ti", 0.5867, 0.8236, 0.4318], ["Ti", 0.3723, 0.0322, 0.386], ["N", 0.9628, 0.8676, 0.5435], ["O", 0.836, 0.455, 0.6866], ["O", 0.2541, 0.2221, 0.7403], ["N", 0.3914, 0.409, 0.6492], ["Ti", 0.301, 0.5481, 0.2492], ["Ti", 0.9776, 0.5502, 0.6347], ["O", 0.8608, 0.8657, 0.8471], ["O", 0.32, 0.75, 0.0921], ["O", 0.8564, 0.369, 0.4273], ["O", 0.782, 0.6011, 0.3653], ["O", 0.9105, 0.3951, 0.936], ["Ti", 0.9772, 0.2718, 0.5165], ["Ti", 0.0996, 0.1547, 0.7085], ["O", 0.2858, 0.0653, 0.9789], ["O", 0.8332, 0.2368, 0.6229], ["N", 0.8736, 0.8158, 0.3158], ["O", 0.3994, 0.6345, 0.7131], ["O", 0.1389, 0.9418, 0.1779], ["N", 0.5087, 0.164, 0.7429], ["O", 0.5016, 0.3841, 0.3448], ["Ti", 0.7826, 0.7225, 0.2152], ["O", 0.3634, 0.5782, 0.4333], ["O", 0.0442, 0.6681, 0.7524], ["Mg", 0.7257, 0.3763, 0.547], ["Ti", 0.9852, 0.7433, 0.8896], ["Ti", 0.4379, 0.4869, 0.8275], ["N", 0.9348, 0.0889, 0.0608], ["O", 0.7258, 0.0145, 0.3079], ["N", 0.4047, 0.3015, 0.1506], ["O", 0.3549, 0.1866, 0.4817], ["O", 0.077, 0.6754, 0.0065], ["O", 0.6636, 0.6489, 0.0431], ["Mg", 0.2524, 0.9245, 0.8612], ["Ti", 0.863, 0.96, 0.4371], ["Ti", 0.6251, 0.0944, 0.4101], ["Ti", 0.3783, 0.1722, 0.8569], ["O", 0.6814, 0.9885, 0.7499], ["N", 0.7342, 0.2328, 0.8236], ["O", 0.6105, 0.5185, 0.5399], ["Ti", 0.9315, 0.0154, 0.9065], ["N", 0.1284, 0.2411, 0.0578], ["N", 0.0716, 0.2653, 0.3829], ["O", 0.2187, 0.9646, 0.4379], ["O", 0.4936, 0.136, 0.298], ["O", 0.9646, 0.0422, 0.3272], ["N", 0.5261, 0.1248, 0.9701], ["Ti", 0.5943, 0.2745, 0.9064], ["Mg", 0.1232, 0.334, 0.227], ["Mg", 0.1844, 0.6407, 0.4672], ["Ti", 0.8795, 0.3076, 0.778], ["N", 0.2323, 0.4993, 0.8449], ["O", 0.7311, 0.8277, 0.5045], ["O", 0.2559, 0.4065, 0.3233], ["O", 0.4245, 0.9285, 0.7992], ["N", 0.2069, 0.506, 0.1117], ["N", 0.6045, 0.2325, 0.5359], ["O", 0.5982, 0.4679, 0.8096], ["Mg", 0.0134, 0.5241, 0.0715], ["Mg", 0.7821, 0.8405, 0.6816], ["O", 0.5839, 0.8647, 0.9778], ["O", 0.2076, 0.7734, 0.5955], ["Mg", 0.4183, 0.1069, 0.1282], ["Ti", 0.2487, 0.6168, 0.9797], ["Ti", 0.2213, 0.6676, 0.7228], ["Ti", 0.45, 0.5551, 0.5645], ["Ti", 0.3762, 0.2831, 0.3224], ["Ti", 0.6875, 0.1454, 0.6707], ["O", 0.382, 0.9266, 0.2491], ["O", 0.2431, 0.7511, 0.8599]]}, "structure_after_r2scan": {"lattice_angstrom": [[10.868, -0.072, 0.18], [-0.072, 11.334, -0.403], [0.18, -0.403, 10.981]], "sites_fractional": [["Ti", 0.4506, 0.224, 0.5876], ["Mg", 0.7117, 0.5844, 0.7246], ["Mg", 0.8739, 0.9548, 0.18], ["Mg", 0.4881, 0.7687, 0.6901], ["Ti", 0.5644, 0.0064, 0.8446], ["O", 0.8299, 0.559, 0.1382], ["O", 0.8385, 0.6794, 0.6217], ["N", 0.5307, 0.0084, 0.4614], ["Ti", 0.2461, 0.8348, 0.2465], ["Ti", 0.8951, 0.7152, 0.4499], ["O", 0.4671, 0.5537, 0.2295], ["N", 0.4131, 0.3342, 0.9047], ["Ti", 0.2134, 0.3879, 0.7172], ["O", 0.1836, 0.9921, 0.6948], ["O", 0.4119, 0.5844, 0.9768], ["O", 0.2058, 0.6972, 0.3285], ["O", 0.1708, 0.5195, 0.625], ["O", 0.6186, 0.7531, 0.2775], ["O", 0.7752, 0.075, 0.5124], ["Mg", 0.4923, 0.7067, 0.1392], ["O", 0.546, 0.7727, 0.5184], ["Ti", 0.705, 0.7877, 0.9382], ["Mg", 0.7126, 0.5273, 0.9932], ["Mg", 0.5807, 0.6262, 0.4043], ["O", 0.6725, 0.3801, 0.3003], ["O", 0.8292, 0.6346, 0.8887], ["Ti", 0.1304, 0.0505, 0.0525], ["N", 0.0793, 0.9431, 0.9248], ["O", 0.838, 0.812, 0.0637], ["Mg", 0.2674, 0.3559, 0.0323], ["O", 0.9328, 0.3662, 0.1678], ["Ti", 0.1532, 0.8931, 0.558], ["Ti", 0.5179, 0.398, 0.2195], ["O", 0.2807, 0.1185, 0.2579], ["O", 0.6438, 0.7472, 0.7774], ["N", 0.9653, 0.1526, 0.8167], ["N", 0.0068, 0.5989, 0.4739], ["Ti", 0.1258, 0.089, 0.3638], ["N", 0.0608, 0.3105, 0.6548], ["Ti", 0.8185, 0.4498, 0.2868], ["O", 0.6182, 0.3874, 0.068], ["Ti", 0.9664, 0.248, 0.0282], ["N", 0.0398, 0.0977, 0.5261], ["Ti", 0.6236, 0.865, 0.4152], ["Ti", 0.3991, 0.034, 0.3582], ["N", 0.9926, 0.861, 0.5264], ["O", 0.8482, 0.4635, 0.6843], ["O", 0.2277, 0.2242, 0.778], ["N", 0.3808, 0.3743, 0.6577], ["Ti", 0.2808, 0.5656, 0.2396], ["Ti", 0.9684, 0.5755, 0.6337], ["O", 0.8554, 0.8605, 0.8405], ["O", 0.3092, 0.7168, 0.1307], ["O", 0.8847, 0.3755, 0.4151], ["O", 0.7698, 0.6019, 0.3624], ["O", 0.9371, 0.3846, 0.9242], ["Ti", 0.9921, 0.2639, 0.5067], ["Ti", 0.0943, 0.142, 0.7006], ["O", 0.2906, 0.0686, 0.9716], ["O", 0.8377, 0.2528, 0.609], ["N", 0.8909, 0.7998, 0.2988], ["O", 0.4083, 0.6086, 0.7083], ["O", 0.1514, 0.9337, 0.168], ["N", 0.4967, 0.1453, 0.7248], ["O", 0.4438, 0.3726, 0.4047], ["Ti", 0.7849, 0.7151, 0.2024], ["O", 0.3903, 0.5956, 0.46], ["O", 0.0455, 0.6784, 0.76], ["Mg", 0.7384, 0.3836, 0.5359], ["Ti", 0.9597, 0.7353, 0.9037], ["Ti", 0.4382, 0.4913, 0.8393], ["N", 0.9271, 0.0852, 0.055], ["O", 0.7333, 0.9878, 0.3073], ["N", 0.3757, 0.3143, 0.1814], ["O", 0.3328, 0.1681, 0.472], ["O", 0.0587, 0.667, 0.0081], ["O", 0.6403, 0.6833, 0.0429], ["Mg", 0.2577, 0.9201, 0.8454], ["Ti", 0.8929, 0.9708, 0.4433], ["Ti", 0.6432, 0.1104, 0.3915], ["Ti", 0.3762, 0.1777, 0.853], ["O", 0.6971, 0.0043, 0.7324], ["N", 0.7253, 0.2563, 0.8129], ["O", 0.6153, 0.5197, 0.5568], ["Ti", 0.9309, 0.0091, 0.8984], ["N", 0.1243, 0.2349, 0.0628], ["N", 0.1191, 0.2553, 0.3738], ["O", 0.2313, 0.9443, 0.4093], ["O", 0.5196, 0.1276, 0.2737], ["O", 0.9763, 0.0395, 0.3067], ["N", 0.5241, 0.1426, 0.9606], ["Ti", 0.5891, 0.2921, 0.9256], ["Mg", 0.0938, 0.366, 0.2386], ["Mg", 0.1992, 0.6056, 0.4748], ["Ti", 0.8852, 0.3132, 0.772], ["N", 0.2276, 0.5041, 0.8497], ["O", 0.7651, 0.853, 0.5017], ["O", 0.2231, 0.4548, 0.3446], ["O", 0.4364, 0.9141, 0.7915], ["N", 0.1824, 0.5043, 0.1137], ["N", 0.6115, 0.2406, 0.5304], ["O", 0.6072, 0.4824, 0.8399], ["Mg", 0.9887, 0.5109, 0.0533], ["Mg", 0.7721, 0.8412, 0.6801], ["O", 0.6243, 0.9226, 0.9711], ["O", 0.2289, 0.7554, 0.6054], ["Mg", 0.4145, 0.1327, 0.12], ["Ti", 0.236, 0.6213, 0.9901], ["Ti", 0.2286, 0.6499, 0.735], ["Ti", 0.4494, 0.4914, 0.5526], ["Ti", 0.3055, 0.2898, 0.3437], ["Ti", 0.6951, 0.1572, 0.6604], ["O", 0.4043, 0.8959, 0.2505], ["O", 0.2544, 0.7455, 0.8737]]}, "run_times": ["r²SCAN and HSE06 on the channel's crystal in our DFT code (4 atoms): 11 s on 16 vCPUs (Intel Xeon).", "melt, quench and vibrations of the glass with PET-MAD, 6 runs (114 atoms): 1,629 to 2,226 s each on 4 vCPUs (AMD EPYC).", "r²SCAN relaxation of the glass in our DFT code, 6 runs (114 atoms): 280 to 629 s each on 16 vCPUs (Intel Xeon).", "levels of the glass in our DFT code, once with HSE06 and twice with dielectric-dependent PBE0, 6 runs (114 atoms): 510 to 797 s each on 16 vCPUs (Intel Xeon).", "melt and quench of the insulator on the channel with PET-MAD, 10 runs (297 atoms): 1,094 to 1,986 s each on 16 vCPUs (AMD EPYC).", "r²SCAN relaxation of the stack in our DFT code, 10 runs (387 atoms): 477 to 1,007 s each on 16 vCPUs (Intel Xeon)."]}